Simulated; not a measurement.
{"formula": "C9H7FN2O", "space_group": "P2_12_12_1", "property": "band gap", "method": {"name": "HSE06, without phonons or spin–orbit coupling, but for the values that name the coupling", "program": "dft", "known_error": "In our tests on crystals of molecules or rare-gas atoms, HSE06's gap was 2 to 4.6 eV narrower than our G₀W₀'s and 3.8 narrower than one measured band gap, though 0.3 above one edge of absorption."}, "notes": ["Coordinates of k are in the reciprocal axes of the conventional cell."], "structure": {"cell": {"a": 3.658, "b": 10.49, "c": 19.12}, "sites": [["C", "4a", -0.0408, 0.0739, 0.1071], ["C", "4a", 0.0166, 0.4834, 0.0628], ["C", "4a", 0.0759, 0.6929, 0.4227], ["C", "4a", 0.0627, 0.6142, 0.0572], ["C", "4a", 0.0836, 0.2776, 0.1258], ["C", "4a", 0.1305, 0.4152, 0.1218], ["C", "4a", 0.1667, 0.3847, 0.6732], ["C", "4a", 0.2207, 0.6764, 0.1133], ["C", "4a", 0.2066, 0.5164, 0.6772], ["H", "4a", 0.0263, 0.1662, 0.4886], ["H", "4a", 0.1239, 0.4809, 0.4107], ["H", "4a", 0.115, 0.9329, 0.4797], ["H", "4a", 0.043, 0.3328, 0.716], ["H", "4a", 0.127, 0.6679, 0.7299], ["H", "4a", 0.2049, 0.7152, 0.4718], ["H", "4a", 0.2175, 0.0218, 0.2027], ["O", "4a", 0.0831, 0.5747, 0.7357], ["N", "4a", 0.1278, 0.0899, 0.169], ["N", "4a", 0.2067, 0.2127, 0.1815], ["F", "4a", 0.2711, 0.8046, 0.1096]], "relaxed_in": "r²SCAN+rVV10", "starting_structure": "a measured one from the Crystallography Open Database"}, "values": {"band_gap_eV": 4.15, "gap_type": "indirect", "valence_top_at": "Γ", "conduction_bottom_at": "zone-boundary point k = (0.5, 0, 0)", "least_direct_gap_eV": 4.41, "least_direct_gap_at": "Γ", "band_gap_with_spin_orbit_eV": 4.15}, "ground_state": {"method": "r²SCAN+rVV10", "program": "dft", "energy_above_hull_meV_per_atom": 292, "band_gap_eV": 3.4, "magnetic_order": "none"}, "notes_on_the_results": {"notes": ["Spin–orbit coupling doesn't change the gap in r²SCAN on this structure, and so is taken not to change HSE06's.", "The remaining notes are on the crystal's structure and ground state.", "Its volume ends 7% smaller than in the measured structure from which it began. The calculation leaves out thermal and zero-point expansion."]}, "run_times": {"this_property": ["HSE06 single point with band energies (80 atoms, 10 k-points, bands at 6 k-points): 74 s on 32 vCPUs (Intel Xeon).", "r²SCAN single point, 2 runs (80 atoms): 14 s (16 k-points) and 34 s (60 k-points) on 16 vCPUs (Intel Xeon).", "r²SCAN single point with band energies, 2 runs (80 atoms, 16 k-points): 30 s (bands at 18 k-points) and 52 s (bands at 46 k-points) on 16 vCPUs (Intel Xeon).", "r²SCAN+SOC single point with band energies (80 atoms, 16 k-points, with a search for the band edges over many further k-points): 6.3 min on 16 vCPUs (Intel Xeon).", "Together these used 2.9 vCPU-hours.", "Of these, the runs added for a study of the band edges with spin–orbit coupling (methods run: r²SCAN, r²SCAN+SOC) used 2.2 vCPU-hours.", "A calculation may also rest on runs that weren't added for it."]}}